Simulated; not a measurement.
{"subject": "A step of wet etching: the Si–O bond of Si(OH)F₂–OSiH₃, attacked in water by HF₂⁻, with 4 further water molecules", "context": "The cluster is a free molecule that stands for one site of SiO₂, with no lattice to hold it. The etchant is met in buffered and dilute HF. Clusters and etchants are crossed systematically, so this needn't be a workable etch, and one step's rate isn't a film's etch rate.", "cluster_smiles": "O[Si:1](F)(F)[O:2][SiH3]", "etchant_smiles": "[F-:3].F", "numbered_atoms": "1 is the centre, 2 leaves it, and 3 or an atom like it attacks. Protons on N, O, S and halogens are free to move, so the names are of the starting forms.", "total_charge": -1, "method": {"search": "A learned potential (OrbMol-v2), with a correction for the solvent that we fitted to DFT, searched at random for the complexes, intermediates and saddles, with protons passing directly or by way of the other molecules. It kept only paths on which the named etchant breaks the named bond, though a water may bind the centre too, and which leave the cluster's other bonds whole. So an attack by another of the molecules, on another bond or on a capping group may be faster. Most of that search ran on a quicker network that we taught to copy the potential, which then refined the lowest. All structures are closed shells, so no path by way of radicals, or of the solid's own electrons and holes, was searched.", "structures_and_vibrations": "B3LYP-D4 in PySCF, in a C-PCM continuum of water with SMD's radii (but at least 2 Å for metals), then converged the lowest candidates, followed each saddle downhill to both its ends by relaxations in short steps, and gave the vibrations, by differences of its forces. Its basis is def2-SVP on H to F, and def2-TZVP on heavier atoms without the main groups' f functions, with diffuse functions on N, chalcogens and halogens. Every structure, vibration and energy here is from DFT or beyond. ", "energies": "Final energies are single points by PySCF, in the def2-TZVPD basis with density fitting, in SMD's continuum of water at 25 °C, with SMD18's radii for Br and I and at least 2 Å for each metal. Elements past Kr have def2's scalar-relativistic core potentials, and there is no other relativity, no spin–orbit coupling and no counterpoise correction. The second continuum is C-PCM, with 1.2 times the van der Waals radii (1.32 Å for H, and at least 2.4 Å for metals) and no surface tensions. The values in a vacuum are on the same structures. There most ions with two or more negative charges don't bind their last electrons, which only the basis holds in. CCSD(T) is a composite estimate of its basis limit in a vacuum, with ωB97M-V's solvation energy added: Hartree–Fock in quadruple zeta, MP2's correlation extrapolated from triple and quadruple zeta (both by PySCF), and Psi4's DLPNO-CCSD(T) less its local MP2 in triple zeta, with its normal cut-offs, but for a tight one on pairs and looser ones on triples. The bases are jun-cc-pV(n+d)Z for H, B to F and Al to Cl, cc-pwCVnZ for the d block, and aug-cc-pwCVnZ less its highest diffuse shell for the heavier p block, with core potentials from Cu on. The d block's outer cores and the heavier p block's d shells are correlated, and other cores are frozen. On 14 small reactions of ours, the local approximation was 0.014 eV (0.6% of their mean size) from canonical CCSD(T) on average, and at most 0.04 eV (3%), and bound every complex a little too weakly.", "charges_and_bond_orders": "Charges, Wiberg's bond orders (both in intrinsic atomic orbitals) and frontier levels are ωB97M-V's in SMD. Atoms are numbered by their lines in that point's own structure, and angles are in degrees.", "free_energies": "A free energy adds to each method's energy the zero-point and thermal terms of a rigid rotor and harmonic oscillator, with Grimme's free-rotor entropy for soft modes, at 1 mol/L. Each state is the lowest arrangement that was found for it, with no symmetry number or entropy of conformers, so values are for one bond. Changes of conformer and of hydrogen bonds, the moves of protons away from an intermediate's centre or within the reactants' and products' complexes, and a metal's uptake of water are all taken to be fast.", "barriers_and_rates": "The barrier is the largest rise in free energy along the path, from the separate reactants, their complex, or any intermediate that is reached before that rise's top. B3LYP-D4, with estimated thermal terms, judges which minima off the path are so reached. But where such a minimum seemed deep enough to raise the barrier, and its way in lay within about 30 kJ/mol of that top, ωB97M-V at 25 °C settles it for all methods. Every method's barrier is along the path that is lowest by ωB97M-V, which needn't be its own lowest. Rates are Eyring's, with no tunnelling or recrossing. The continuum is that of pure water at 25 °C at every temperature, which is a rough stand-in for a hot or concentrated bath, and its own entropy is counted in the energy. Bringing molecules together costs a gas's entropy here, so a barrier from the separate reactants probably grows too fast with temperature, by roughly 15 kJ/mol in 100 K, and these rates give no reliable activation energy."}, "known_errors": "These calculations missed their check against measurements, in every method. On 31 measured rates of molecules in water, ωB97M-V's barriers are 13 kJ/mol (17%) off on average, which is over a hundredfold in rate. It orders 49 of 53 clearly different pairs of molecules' rates rightly, but its differences are about as far off as the measured ones are large. Against 19 etch rates of Si, Ge and their compounds, each taken as one site's barrier, it's 27 kJ/mol (30%) off, and orders only 16 of 21 clear pairs rightly, so it doesn't predict selectivities. Its 22 activation energies are 30 kJ/mol (51%) too low on average. No molecule tested an oxidation, fluoride's attack on Si, or any bond of Si or Ge but Si–O, and nothing tested HfO₂, ZrO₂, a low-k film or any III–V compound but AlN. For Si–O bonds, ωB97M-V's barriers are 13 kJ/mol (19%) too high on average for four methylsiloxanes with H₃O⁺ and OH⁻, but 30 (30%) too low against six etch rates of silica. In our own tests, three new searches in place of the one, with an earlier and less thorough way of following them up, moved 102 barriers by 4 kJ/mol (6%) on average, 13 of them by over 10, and by at most 26. Converging and vibrating the structures again in a triple-zeta basis on every atom moved 21 smaller cases' barriers by 1.2 kJ/mol (1.4%) on average, and by at most 4. The forces leave out the grid's response. Adding it, on a finer grid, moved 34 structures' free energies by 0.3 kJ/mol on average (0.4% of a typical barrier), and by at most 3.", "separate_reactants": {"about": "The zero of every level is the cluster alone at 1 mol/L, and the etchant together with its waters at 1 mol/L, each in the continuum. The etchant's waters are arranged as in a further search, for forms with fewer hydrogen bonds, whose softer vibrations lower the free energy. ", "cluster": {"centre": "Si2", "centre's_charge": 2.09, "centre's_neighbours": [{"atoms": "Si2–O5", "group": "O(Si), which leaves", "length_ang": 1.585, "bond_order": 0.78, "charge": -1.02, "hydrogen_bonds_accepted": 0}, {"atoms": "Si2–O1", "group": "OH", "length_ang": 1.609, "bond_order": 0.79, "charge": -0.91, "hydrogen_bonds_accepted": 0, "angle_from_the_leaving_atom": 111}, {"atoms": "Si2–F3", "group": "F", "length_ang": 1.598, "bond_order": 0.64, "charge": -0.58, "hydrogen_bonds_accepted": 0, "angle_from_the_leaving_atom": 110}, {"atoms": "Si2–F4", "group": "F", "length_ang": 1.598, "bond_order": 0.64, "charge": -0.58, "hydrogen_bonds_accepted": 0, "angle_from_the_leaving_atom": 110}], "highest_filled_eV": -11.554, "lowest_empty_eV": 0.622, "imaginary_modes_counted_as_real_per_cm": ["61i"]}, "etchant_with_its_waters": {"molecules": "HF₂⁻ + 4 H₂O", "highest_filled_eV": -11.241, "imaginary_modes_counted_as_real_per_cm": ["29i", "7i"]}}, "mechanism": "associative: the centre takes a new group, and the bond breaks afterwards", "lowest_path_found": [{"point": "the reactants' complex", "molecules": "Si₂H₄O₂F₂ + HF + F⁻ + 4 H₂O", "free_energy_at_25_C_kJ_per_mol": {"PBE0-D3(BJ)": 19.3, "r²SCAN-D4": 13.9, "LC-ωPBE-D3(BJ)": 29.8, "ωB97M-V in C-PCM": 22.7}, "centre": "Si2", "centre's_charge": 2.05, "centre's_neighbours": [{"atoms": "Si2–O5", "group": "O(Si), which leaves", "length_ang": 1.595, "bond_order": 0.77, "charge": -1.02, "hydrogen_bonds_accepted": 0}, {"atoms": "Si2–O1", "group": "OH", "length_ang": 1.586, "bond_order": 0.87, "charge": -0.96, "hydrogen_bonds_accepted": 1, "angle_from_the_leaving_atom": 114}, {"atoms": "Si2–F3", "group": "F", "length_ang": 1.61, "bond_order": 0.62, "charge": -0.58, "hydrogen_bonds_accepted": 1, "angle_from_the_leaving_atom": 108}, {"atoms": "Si2–F4", "group": "F", "length_ang": 1.606, "bond_order": 0.63, "charge": -0.58, "hydrogen_bonds_accepted": 0, "angle_from_the_leaving_atom": 108}]}, {"point": "saddle 1", "what": "Between the two ends of its descents, Si2–F8 forms, H20 moves from O10 to F7 and H21 moves from F8 to O10.", "unstable_mode_per_cm": "61i", "that_mode_mostly_changes": ["Si2–F8", "O10–H20", "F7–H20", "F8–H21"], "free_energy_at_25_C_kJ_per_mol": {"PBE0-D3(BJ)": 33.1, "r²SCAN-D4": 18.1, "LC-ωPBE-D3(BJ)": 39.3, "ωB97M-V in C-PCM": 34.7}, "centre": "Si2", "centre's_charge": 2.02, "centre's_neighbours": [{"atoms": "Si2–O5", "group": "O(Si), which leaves", "length_ang": 1.61, "bond_order": 0.75, "charge": -1.02, "hydrogen_bonds_accepted": 0}, {"atoms": "Si2–O1", "group": "OH", "length_ang": 1.605, "bond_order": 0.81, "charge": -0.92, "hydrogen_bonds_accepted": 1, "angle_from_the_leaving_atom": 121}, {"atoms": "Si2–F3", "group": "F", "length_ang": 1.624, "bond_order": 0.59, "charge": -0.6, "hydrogen_bonds_accepted": 0, "angle_from_the_leaving_atom": 102}, {"atoms": "Si2–F4", "group": "F", "length_ang": 1.606, "bond_order": 0.62, "charge": -0.58, "hydrogen_bonds_accepted": 0, "angle_from_the_leaving_atom": 114}, {"atoms": "Si2–F8", "group": "F", "length_ang": 2.469, "bond_order": 0.12, "charge": -0.64, "hydrogen_bonds_accepted": 2, "angle_from_the_leaving_atom": 78}], "other_changing_bonds": [{"atoms": "F7–H20", "length_ang": 1.155, "bond_order": 0.4}, {"atoms": "F8–H21", "length_ang": 1.41, "bond_order": 0.21}, {"atoms": "O10–H20", "length_ang": 1.194, "bond_order": 0.43}, {"atoms": "O10–H21", "length_ang": 1.041, "bond_order": 0.63}]}, {"point": "intermediate 1", "what": "an adduct", "molecules": "Si₂H₄O₂F₃⁻ + HF + 4 H₂O", "free_energy_at_25_C_kJ_per_mol": {"PBE0-D3(BJ)": 1.8, "r²SCAN-D4": -7.6, "LC-ωPBE-D3(BJ)": 5.6, "ωB97M-V in C-PCM": -4.7}, "centre": "Si2", "centre's_charge": 1.99, "centre's_neighbours": [{"atoms": "Si2–O5", "group": "O(Si), which leaves", "length_ang": 1.678, "bond_order": 0.64, "charge": -1.01, "hydrogen_bonds_accepted": 1}, {"atoms": "Si2–O1", "group": "OH", "length_ang": 1.662, "bond_order": 0.71, "charge": -0.89, "hydrogen_bonds_accepted": 1, "angle_from_the_leaving_atom": 122}, {"atoms": "Si2–F3", "group": "F", "length_ang": 1.693, "bond_order": 0.51, "charge": -0.65, "hydrogen_bonds_accepted": 0, "angle_from_the_leaving_atom": 90}, {"atoms": "Si2–F4", "group": "F", "length_ang": 1.723, "bond_order": 0.48, "charge": -0.65, "hydrogen_bonds_accepted": 0, "angle_from_the_leaving_atom": 90}, {"atoms": "Si2–F8", "group": "F", "length_ang": 1.644, "bond_order": 0.59, "charge": -0.6, "hydrogen_bonds_accepted": 0, "angle_from_the_leaving_atom": 118}]}, {"point": "saddle 2", "what": "Between the two ends of its descents, Si2–F7 forms and H13 moves from F7 to O12.", "unstable_mode_per_cm": "157i", "that_mode_mostly_changes": ["Si2–F7", "O12–H13", "F7–H13"], "free_energy_at_25_C_kJ_per_mol": {"PBE0-D3(BJ)": 35.9, "r²SCAN-D4": 19.5, "LC-ωPBE-D3(BJ)": 38.2, "ωB97M-V in C-PCM": 25.6}, "centre": "Si2", "centre's_charge": 1.96, "centre's_neighbours": [{"atoms": "Si2–O5", "group": "O(Si), which leaves", "length_ang": 1.684, "bond_order": 0.62, "charge": -1.04, "hydrogen_bonds_accepted": 0}, {"atoms": "Si2–O1", "group": "OH", "length_ang": 1.721, "bond_order": 0.6, "charge": -0.88, "hydrogen_bonds_accepted": 1, "angle_from_the_leaving_atom": 101}, {"atoms": "Si2–F3", "group": "F", "length_ang": 1.686, "bond_order": 0.53, "charge": -0.64, "hydrogen_bonds_accepted": 0, "angle_from_the_leaving_atom": 99}, {"atoms": "Si2–F4", "group": "F", "length_ang": 1.701, "bond_order": 0.5, "charge": -0.6, "hydrogen_bonds_accepted": 1, "angle_from_the_leaving_atom": 98}, {"atoms": "Si2–F7", "group": "FH", "length_ang": 2.316, "bond_order": 0.17, "charge": -0.57, "hydrogen_bonds_accepted": 0, "angle_from_the_leaving_atom": 176}, {"atoms": "Si2–F8", "group": "F", "length_ang": 1.673, "bond_order": 0.55, "charge": -0.63, "hydrogen_bonds_accepted": 0, "angle_from_the_leaving_atom": 97}], "other_changing_bonds": [{"atoms": "F7–H13", "length_ang": 1.111, "bond_order": 0.44}, {"atoms": "O12–H13", "length_ang": 1.244, "bond_order": 0.39}]}, {"point": "intermediate 2", "what": "an adduct", "molecules": "Si₂H₄O₂F₄²⁻ + H₃O⁺ + 3 H₂O", "free_energy_at_25_C_kJ_per_mol": {"PBE0-D3(BJ)": 19.7, "r²SCAN-D4": 0.9, "LC-ωPBE-D3(BJ)": 19.9, "ωB97M-V in C-PCM": 14.7}, "centre": "Si2", "centre's_charge": 1.95, "centre's_neighbours": [{"atoms": "Si2–O5", "group": "O(Si), which leaves", "length_ang": 1.793, "bond_order": 0.49, "charge": -0.98, "hydrogen_bonds_accepted": 1}, {"atoms": "Si2–O1", "group": "OH", "length_ang": 1.791, "bond_order": 0.51, "charge": -0.85, "hydrogen_bonds_accepted": 2, "angle_from_the_leaving_atom": 89}, {"atoms": "Si2–F3", "group": "F", "length_ang": 1.71, "bond_order": 0.51, "charge": -0.65, "hydrogen_bonds_accepted": 0, "angle_from_the_leaving_atom": 91}, {"atoms": "Si2–F4", "group": "F", "length_ang": 1.708, "bond_order": 0.49, "charge": -0.66, "hydrogen_bonds_accepted": 0, "angle_from_the_leaving_atom": 89}, {"atoms": "Si2–F7", "group": "F", "length_ang": 1.722, "bond_order": 0.48, "charge": -0.65, "hydrogen_bonds_accepted": 0, "angle_from_the_leaving_atom": 90}, {"atoms": "Si2–F8", "group": "F", "length_ang": 1.714, "bond_order": 0.5, "charge": -0.66, "hydrogen_bonds_accepted": 0, "angle_from_the_leaving_atom": 179}]}, {"point": "saddle 3", "what": "Between the two ends of its descents, H22 moves from O10 to O5.", "unstable_mode_per_cm": "511i", "that_mode_mostly_changes": ["O10–H22", "O5–H22"], "free_energy_at_25_C_kJ_per_mol": {"PBE0-D3(BJ)": 8.5, "r²SCAN-D4": -10.6, "LC-ωPBE-D3(BJ)": 7.7, "ωB97M-V in C-PCM": -0.9}, "note": "By ωB97M-V, with the thermal terms, it lies under a neighbouring minimum, and so is no barrier from that side.", "centre": "Si2", "centre's_charge": 1.96, "centre's_neighbours": [{"atoms": "Si2–O5", "group": "OH(Si), which leaves", "length_ang": 1.865, "bond_order": 0.42, "charge": -0.91, "hydrogen_bonds_accepted": 0}, {"atoms": "Si2–O1", "group": "OH", "length_ang": 1.748, "bond_order": 0.57, "charge": -0.9, "hydrogen_bonds_accepted": 1, "angle_from_the_leaving_atom": 91}, {"atoms": "Si2–F3", "group": "F", "length_ang": 1.698, "bond_order": 0.52, "charge": -0.65, "hydrogen_bonds_accepted": 0, "angle_from_the_leaving_atom": 175}, {"atoms": "Si2–F4", "group": "F", "length_ang": 1.735, "bond_order": 0.47, "charge": -0.61, "hydrogen_bonds_accepted": 1, "angle_from_the_leaving_atom": 87}, {"atoms": "Si2–F7", "group": "F", "length_ang": 1.71, "bond_order": 0.49, "charge": -0.64, "hydrogen_bonds_accepted": 0, "angle_from_the_leaving_atom": 87}, {"atoms": "Si2–F8", "group": "F", "length_ang": 1.687, "bond_order": 0.51, "charge": -0.65, "hydrogen_bonds_accepted": 0, "angle_from_the_leaving_atom": 89}], "other_changing_bonds": [{"atoms": "O5–H22", "length_ang": 1.203, "bond_order": 0.41}, {"atoms": "O10–H22", "length_ang": 1.209, "bond_order": 0.42}]}, {"point": "intermediate 3", "what": "an adduct", "molecules": "Si₂H₅O₂F₄⁻ + 4 H₂O", "free_energy_at_25_C_kJ_per_mol": {"PBE0-D3(BJ)": 13.2, "r²SCAN-D4": -3.2, "LC-ωPBE-D3(BJ)": 11.6, "ωB97M-V in C-PCM": 0.2}, "centre": "Si2", "centre's_charge": 1.97, "centre's_neighbours": [{"atoms": "Si2–O5", "group": "OH(Si), which leaves", "length_ang": 1.893, "bond_order": 0.39, "charge": -0.85, "hydrogen_bonds_accepted": 0}, {"atoms": "Si2–O1", "group": "OH", "length_ang": 1.767, "bond_order": 0.54, "charge": -0.86, "hydrogen_bonds_accepted": 2, "angle_from_the_leaving_atom": 87}, {"atoms": "Si2–F3", "group": "F", "length_ang": 1.697, "bond_order": 0.52, "charge": -0.65, "hydrogen_bonds_accepted": 0, "angle_from_the_leaving_atom": 89}, {"atoms": "Si2–F4", "group": "F", "length_ang": 1.692, "bond_order": 0.51, "charge": -0.65, "hydrogen_bonds_accepted": 0, "angle_from_the_leaving_atom": 87}, {"atoms": "Si2–F7", "group": "F", "length_ang": 1.709, "bond_order": 0.49, "charge": -0.64, "hydrogen_bonds_accepted": 0, "angle_from_the_leaving_atom": 86}, {"atoms": "Si2–F8", "group": "F", "length_ang": 1.688, "bond_order": 0.53, "charge": -0.64, "hydrogen_bonds_accepted": 0, "angle_from_the_leaving_atom": 179}]}, {"point": "saddle 4", "what": "Between the two ends of its descents, Si2–O5 breaks.", "unstable_mode_per_cm": "66i", "that_mode_mostly_changes": ["Si2–O5"], "free_energy_at_25_C_kJ_per_mol": {"PBE0-D3(BJ)": 19.0, "r²SCAN-D4": 5.7, "LC-ωPBE-D3(BJ)": 23.4, "ωB97M-V in C-PCM": 5.0}, "centre": "Si2", "centre's_charge": 2.03, "centre's_neighbours": [{"atoms": "Si2–O5", "group": "OH(Si), which leaves", "length_ang": 2.798, "bond_order": 0.07, "charge": -0.91, "hydrogen_bonds_accepted": 0}, {"atoms": "Si2–O1", "group": "OH", "length_ang": 1.688, "bond_order": 0.67, "charge": -0.88, "hydrogen_bonds_accepted": 1, "angle_from_the_leaving_atom": 78}, {"atoms": "Si2–F3", "group": "F", "length_ang": 1.655, "bond_order": 0.57, "charge": -0.6, "hydrogen_bonds_accepted": 0, "angle_from_the_leaving_atom": 71}, {"atoms": "Si2–F4", "group": "F", "length_ang": 1.686, "bond_order": 0.53, "charge": -0.64, "hydrogen_bonds_accepted": 0, "angle_from_the_leaving_atom": 84}, {"atoms": "Si2–F7", "group": "F", "length_ang": 1.689, "bond_order": 0.51, "charge": -0.61, "hydrogen_bonds_accepted": 1, "angle_from_the_leaving_atom": 85}, {"atoms": "Si2–F8", "group": "F", "length_ang": 1.637, "bond_order": 0.58, "charge": -0.61, "hydrogen_bonds_accepted": 0, "angle_from_the_leaving_atom": 174}]}, {"point": "the products' complex", "molecules": "SiHOF₄⁻ + SiH₄O + 4 H₂O", "free_energy_at_25_C_kJ_per_mol": {"PBE0-D3(BJ)": -7.1, "r²SCAN-D4": -17.8, "LC-ωPBE-D3(BJ)": -0.5, "ωB97M-V in C-PCM": -15.4}, "centre": "Si2", "centre's_charge": 2.04, "centre's_neighbours": [{"atoms": "Si2–O5", "group": "OH(Si), which leaves", "length_ang": 4.223, "bond_order": 0, "charge": -0.91, "hydrogen_bonds_accepted": 1}, {"atoms": "Si2–O1", "group": "OH", "length_ang": 1.654, "bond_order": 0.72, "charge": -0.9, "hydrogen_bonds_accepted": 1}, {"atoms": "Si2–F3", "group": "F", "length_ang": 1.638, "bond_order": 0.59, "charge": -0.61, "hydrogen_bonds_accepted": 0}, {"atoms": "Si2–F4", "group": "F", "length_ang": 1.638, "bond_order": 0.59, "charge": -0.6, "hydrogen_bonds_accepted": 0}, {"atoms": "Si2–F7", "group": "F", "length_ang": 1.685, "bond_order": 0.52, "charge": -0.65, "hydrogen_bonds_accepted": 0}, {"atoms": "Si2–F8", "group": "F", "length_ang": 1.718, "bond_order": 0.49, "charge": -0.63, "hydrogen_bonds_accepted": 1}], "imaginary_modes_counted_as_real_per_cm": ["11i"]}], "barrier": {"at_25_C_kJ_per_mol": {"ωB97M-V": 33.4, "PBE0-D3(BJ)": 35.9, "r²SCAN-D4": 32.9, "LC-ωPBE-D3(BJ)": 39.3, "ωB97M-V in C-PCM": 34.7}, "range_over_the_methods_kJ_per_mol": 6.4, "that_range_as_percent_of_ωB97M-V's_barrier": 19, "by_ωB97M-V_it_runs": "from the separate reactants to saddle 1", "its_parts_by_ωB97M-V_kJ_per_mol": {"energy_in_a_vacuum": -74.5, "the_continuum": 31.8, "zero_point_energy": 9.4, "thermal_enthalpy": -8.2, "minus_T_times_entropy": 74.9}, "the_same_rise_by_the_structures'_B3LYP-D4_kJ_per_mol": 30.2}, "rates": [{"celsius": 25, "barrier_by_ωB97M-V_kJ_per_mol": 33.4, "log10_of_the_rate_per_second_with_1_mol_per_L_of_etchant": {"ωB97M-V": 6.9, "PBE0-D3(BJ)": 6.5, "r²SCAN-D4": 7.0, "LC-ωPBE-D3(BJ)": 5.9, "ωB97M-V in C-PCM": 6.7}, "log10_of_the_dilute_rate_constant_from_the_separate_reactants_by_ωB97M-V_L_per_mol_s": 6.9}, {"celsius": 80, "barrier_by_ωB97M-V_kJ_per_mol": 46.6, "log10_of_the_rate_per_second_with_1_mol_per_L_of_etchant": {"ωB97M-V": 6.0, "PBE0-D3(BJ)": 5.6, "r²SCAN-D4": 8.0, "LC-ωPBE-D3(BJ)": 5.1, "ωB97M-V in C-PCM": 5.8}}], "other_minima": [{"point": "intermediate 4", "what": "an adduct", "molecules": "Si₂H₅O₂F₄⁻ + 4 H₂O", "free_energy_at_25_C_kJ_per_mol": {"ωB97M-V": -22.8, "PBE0-D3(BJ)": -10.1, "r²SCAN-D4": -27.2, "LC-ωPBE-D3(BJ)": -12.7, "ωB97M-V in C-PCM": -25.1}, "centre": "Si2", "centre's_charge": 1.96, "centre's_neighbours": [{"atoms": "Si2–O5", "group": "O(Si), which leaves", "length_ang": 1.739, "bond_order": 0.55, "charge": -1.02, "hydrogen_bonds_accepted": 1}, {"atoms": "Si2–O1", "group": "OH₂", "length_ang": 1.894, "bond_order": 0.4, "charge": -0.71, "hydrogen_bonds_accepted": 0, "angle_from_the_leaving_atom": 88}, {"atoms": "Si2–F3", "group": "F", "length_ang": 1.688, "bond_order": 0.53, "charge": -0.64, "hydrogen_bonds_accepted": 0, "angle_from_the_leaving_atom": 94}, {"atoms": "Si2–F4", "group": "F", "length_ang": 1.721, "bond_order": 0.48, "charge": -0.61, "hydrogen_bonds_accepted": 1, "angle_from_the_leaving_atom": 89}, {"atoms": "Si2–F7", "group": "F", "length_ang": 1.693, "bond_order": 0.52, "charge": -0.65, "hydrogen_bonds_accepted": 0, "angle_from_the_leaving_atom": 174}, {"atoms": "Si2–F8", "group": "F", "length_ang": 1.703, "bond_order": 0.5, "charge": -0.64, "hydrogen_bonds_accepted": 0, "angle_from_the_leaving_atom": 91}]}], "ways_into_side_wells": [{"from": "intermediate 2", "to": "intermediate 4", "point": "saddle 5", "what": "Between the two ends of its descents, H13 moves from O12 to O9 and H17 moves from O9 to O1.", "unstable_mode_per_cm": "698i", "that_mode_mostly_changes": ["O12–H13", "O9–H13"], "free_energy_at_25_C_kJ_per_mol": {"ωB97M-V": 9.4, "PBE0-D3(BJ)": 11.7, "r²SCAN-D4": -7.7, "LC-ωPBE-D3(BJ)": 12.9, "ωB97M-V in C-PCM": 10.5}, "note": "By ωB97M-V, with the thermal terms, it lies under a neighbouring minimum, and so is no barrier from that side.", "centre": "Si2", "centre's_charge": 1.95, "centre's_neighbours": [{"atoms": "Si2–O5", "group": "O(Si), which leaves", "length_ang": 1.789, "bond_order": 0.51, "charge": -1.0, "hydrogen_bonds_accepted": 1}, {"atoms": "Si2–O1", "group": "OH", "length_ang": 1.778, "bond_order": 0.52, "charge": -0.85, "hydrogen_bonds_accepted": 1, "angle_from_the_leaving_atom": 92}, {"atoms": "Si2–F3", "group": "F", "length_ang": 1.709, "bond_order": 0.5, "charge": -0.66, "hydrogen_bonds_accepted": 0, "angle_from_the_leaving_atom": 91}, {"atoms": "Si2–F4", "group": "F", "length_ang": 1.719, "bond_order": 0.49, "charge": -0.64, "hydrogen_bonds_accepted": 0, "angle_from_the_leaving_atom": 88}, {"atoms": "Si2–F7", "group": "F", "length_ang": 1.729, "bond_order": 0.46, "charge": -0.62, "hydrogen_bonds_accepted": 1, "angle_from_the_leaving_atom": 90}, {"atoms": "Si2–F8", "group": "F", "length_ang": 1.713, "bond_order": 0.5, "charge": -0.66, "hydrogen_bonds_accepted": 0, "angle_from_the_leaving_atom": 177}], "other_changing_bonds": [{"atoms": "O1–H17", "length_ang": 1.415, "bond_order": 0.25}, {"atoms": "O9–H13", "length_ang": 1.175, "bond_order": 0.45}, {"atoms": "O9–H17", "length_ang": 1.068, "bond_order": 0.58}, {"atoms": "O12–H13", "length_ang": 1.246, "bond_order": 0.39}]}], "net_reaction": {"about": "That bond's reaction with the neutral reagent, between separate molecules in the continuum with no explicit water, each at 1 mol/L but for water, which is pure. Against eight measured equilibria, ωB97M-V's net reactions are 28 kJ/mol (109%) too favourable for the four in which HF replaces a borate's OH, and 6 (47%) off on average for the rest. Against the NBS tables (Wagman et al., J. Phys. Chem. Ref. Data 11, Suppl. 2, 1982), ωB97M-V in SMD hydrates a lone HF 14 kJ/mol (43%) too weakly, and a water 4 kJ/mol (16%) too strongly, which by itself makes the side with HF too high.", "smiles": "F + O[Si](F)(F)O[SiH3] >> O[SiH3] + O[Si](F)(F)F", "free_energy_at_25_C_kJ_per_mol": {"ωB97M-V": -18.7, "PBE0-D3(BJ)": -17.5, "r²SCAN-D4": -22.7, "LC-ωPBE-D3(BJ)": -14.8, "CCSD(T)": -18.5, "ωB97M-V in C-PCM": -15.3}}, "other_saddles_or_held_points": {"about": "These are the structures' own B3LYP-D4 energies, with no thermal terms, above the reactants' complex. None is on the paths above.", "list": [{"between": ["intermediate 4", "intermediate 3"], "is_a_saddle": true, "energy_kJ_per_mol": 0.6, "changing_bonds_ang": ["O–H 1.28", "O–H 1.49", "O–H 1.04", "O–H 1.14"]}, {"between": ["intermediate 1", "an adduct"], "is_a_saddle": true, "energy_kJ_per_mol": 15.3, "changing_bonds_ang": ["Si–O 2.88"]}, {"between": ["the products' complex", "intermediate 4"], "is_a_saddle": true, "energy_kJ_per_mol": 16.7, "changing_bonds_ang": ["O–H 1.73", "Si–O 1.94", "O–H 1.21", "O–H 1.21"]}, {"between": ["the products' complex", "an adduct"], "is_a_saddle": true, "energy_kJ_per_mol": 24.7, "changing_bonds_ang": ["Si–O 2.76"]}, {"between": ["intermediate 3", "intermediate 1"], "is_a_saddle": true, "energy_kJ_per_mol": 31.7, "changing_bonds_ang": ["Si–F 2.13", "F–H 1.11", "O–H 1.24"]}, {"between": ["intermediate 4", "intermediate 1"], "is_a_saddle": true, "energy_kJ_per_mol": 32.7, "changing_bonds_ang": ["Si–F 2.28", "F–H 1.17", "O–H 1.56", "O–H 1.18", "O–H 1.02"]}]}, "starts_in_the_search": 8885, "series": ["Si–OSiH₃, with OH or F on the centre, in which what changes is the number of F groups on the centre", "Si(OH)F₂–OSiH₃ with each etchant"], "structures_ang": {"the separate cluster": ["O -1.799 0.250 1.042", "Si -0.204 0.268 1.256", "F 0.288 1.692 1.790", "F 0.234 -0.749 2.408", "O 0.548 -0.094 -0.092", "Si 0.784 -0.392 -1.704", "H -2.414 0.453 1.764", "H -0.520 -0.711 -2.328", "H 1.712 -1.537 -1.819", "H 1.371 0.819 -2.318"], "the reactants' complex": ["O 0.003 0.775 -1.571", "Si -1.558 0.505 -1.475", "F -2.205 1.192 -0.171", "F -2.357 1.217 -2.673", "O -1.955 -1.039 -1.476", "Si -1.768 -2.678 -1.438", "F 3.324 0.667 1.146", "F 1.020 2.865 -1.088", "O 1.748 -1.028 -0.326", "O -0.520 1.130 2.292", "O -0.180 -1.471 1.554", "O 1.673 2.347 1.323", "H 1.425 2.603 0.381", "H -2.415 -3.234 -2.648", "H -0.329 -3.019 -1.433", "H -2.432 -3.203 -0.226", "H 0.148 -2.066 2.245", "H 2.385 -0.461 0.160", "H 0.856 1.916 1.705", "H 1.197 -0.397 -0.839", "H 0.461 1.747 -1.372", "H -1.250 1.412 1.718", "H 0.559 -1.401 0.896", "H -0.402 0.169 2.075", "H 2.569 1.450 1.239"], "saddle 1": ["O -1.764 0.406 -0.166", "Si -1.262 0.014 -1.640", "F -2.575 0.392 -2.517", "F -0.217 1.040 -2.299", "O -1.014 -1.520 -2.060", "Si 0.052 -2.781 -1.916", "F 0.691 2.553 1.857", "F 0.854 -0.502 -0.477", "O 1.192 -1.700 1.809", "O 1.947 1.611 0.111", "O -1.612 3.245 0.481", "O -0.732 0.239 2.233", "H 0.835 -2.600 1.766", "H 1.379 -2.438 -2.470", "H 0.155 -3.247 -0.517", "H -0.535 -3.871 -2.733", "H -0.208 1.069 2.247", "H -1.842 2.345 0.185", "H 1.100 -1.341 0.886", "H 1.332 2.098 1.011", "H 1.503 0.707 -0.152", "H -0.789 3.102 0.993", "H 2.847 1.408 0.415", "H -0.062 -0.484 2.249", "H -1.276 0.254 0.702"], "intermediate 1": ["O -0.278 0.380 1.749", "Si -1.682 0.030 0.933", "F -1.471 -1.617 1.268", "F -1.969 1.698 0.613", "O -1.698 -0.293 -0.714", "Si -2.033 0.687 -2.009", "F 2.020 1.242 -1.124", "F -3.115 -0.013 1.738", "O -0.034 -2.337 -1.547", "O 1.091 2.632 1.022", "O 1.776 -1.341 1.967", "O 2.186 -1.082 -0.671", "H 2.080 0.194 -0.925", "H -3.403 1.245 -1.919", "H -1.047 1.785 -2.140", "H -1.944 -0.181 -3.207", "H 2.442 -0.924 2.535", "H -0.712 -1.724 -1.182", "H 2.124 -1.199 0.318", "H 1.483 2.184 0.238", "H 0.113 1.273 1.587", "H 1.843 2.819 1.605", "H 1.000 -0.720 1.971", "H -0.165 -3.173 -1.073", "H 1.394 -1.567 -1.033"], "saddle 2": ["O -0.032 -0.459 -1.735", "Si -0.647 1.024 -1.113", "F -1.942 0.950 -2.190", "F 0.365 0.783 0.232", "O 0.318 2.132 -1.936", "Si 1.538 1.964 -3.010", "F -2.041 -0.368 0.105", "F -1.501 2.142 -0.208", "O -0.372 -1.233 3.675", "O 0.004 1.338 2.860", "O 1.131 -2.338 -0.244", "O -1.050 -2.159 1.269", "H -1.573 -1.207 0.661", "H 2.000 3.323 -3.388", "H 2.689 1.221 -2.432", "H 1.100 1.259 -4.243", "H 1.202 -3.144 -0.776", "H -1.113 -1.258 4.300", "H -0.194 -2.337 0.782", "H 0.129 1.207 1.894", "H -0.554 -0.806 -2.471", "H 0.832 1.736 3.168", "H 0.749 -1.648 -0.857", "H -0.236 -0.273 3.468", "H -0.799 -1.850 2.188"], "intermediate 2": ["O -0.194 -0.772 -1.476", "Si 1.567 -0.504 -1.286", "F 3.250 -0.256 -1.111", "F 1.418 1.065 -1.944", "O 1.257 0.180 0.343", "Si 1.689 -0.473 1.790", "F 1.755 -2.065 -0.586", "F 1.822 -1.165 -2.847", "O -2.061 0.718 2.037", "O -1.731 -1.518 0.585", "O -1.655 1.418 -1.771", "O -0.502 1.988 0.448", "H -0.986 1.909 -0.453", "H 3.127 -0.830 1.843", "H 0.889 -1.670 2.153", "H 1.428 0.571 2.817", "H -1.106 0.577 -1.790", "H -2.004 -0.148 1.542", "H -2.992 0.987 1.989", "H -1.235 -2.169 1.104", "H -0.363 -1.388 -2.202", "H -1.118 -1.262 -0.163", "H -1.367 1.937 -2.537", "H 0.271 1.283 0.390", "H -1.158 1.583 1.127"], "saddle 3": ["O -0.282 -1.365 -2.113", "Si -1.379 -0.667 -0.946", "F -2.642 -0.522 -2.072", "F -2.406 0.055 0.252", "O -0.097 -0.812 0.401", "Si -0.117 -1.897 1.659", "F -1.934 -2.209 -0.455", "F -0.772 0.863 -1.316", "O -1.371 2.031 1.778", "O 1.921 0.471 0.082", "O 0.988 2.876 0.673", "O 2.091 -0.217 -2.466", "H 1.193 -0.658 -2.399", "H -1.397 -1.844 2.399", "H 0.984 -1.482 2.564", "H 0.146 -3.282 1.205", "H -1.222 1.642 2.653", "H -1.730 1.294 1.232", "H 1.987 0.480 -3.131", "H 1.661 1.425 0.255", "H -0.254 -2.330 -2.072", "H 0.906 -0.166 0.250", "H 0.138 2.606 1.108", "H 1.488 3.348 1.357", "H 2.100 0.361 -0.898"], "intermediate 3": ["O -0.155 -0.801 -1.506", "Si 1.583 -0.522 -1.350", "F 3.230 -0.208 -1.086", "F 1.413 1.032 -1.996", "O 1.216 0.236 0.345", "Si 1.647 -0.428 1.833", "F 1.780 -2.001 -0.517", "F 1.896 -1.232 -2.850", "O -2.035 0.680 2.174", "O -1.757 -1.485 0.550", "O -1.730 1.362 -1.868", "O -0.482 2.084 0.449", "H -0.971 1.985 -0.408", "H 3.086 -0.754 1.823", "H 0.835 -1.619 2.152", "H 1.368 0.642 2.818", "H -1.137 0.563 -1.838", "H -1.980 -0.137 1.611", "H -2.976 0.908 2.201", "H -1.323 -2.208 1.028", "H -0.344 -1.446 -2.203", "H -1.127 -1.249 -0.185", "H -1.460 1.850 -2.660", "H 0.529 1.038 0.361", "H -1.105 1.707 1.124"], "saddle 4": ["O 0.478 0.068 -2.280", "Si 1.597 -1.031 -1.656", "F 2.553 -1.541 -0.405", "F 2.864 -0.035 -2.151", "O 1.365 0.801 0.446", "Si 1.978 0.267 1.885", "F 0.311 -1.839 -0.917", "F 1.847 -2.177 -2.798", "O -2.015 0.114 2.467", "O -2.199 -1.402 0.190", "O -2.029 0.752 -1.560", "O -1.021 2.018 0.690", "H -1.478 1.708 -0.124", "H 3.451 0.181 1.769", "H 1.430 -1.055 2.278", "H 1.635 1.236 2.961", "H -1.138 0.484 -1.907", "H -2.068 -0.523 1.709", "H -1.341 -0.253 3.059", "H -1.302 -1.694 -0.063", "H 0.894 0.821 -2.724", "H -2.357 -0.662 -0.437", "H -2.547 1.043 -2.324", "H 0.487 1.272 0.489", "H -1.393 1.448 1.403"], "the products' complex": ["O -0.492 0.380 -1.620", "Si -1.923 -0.433 -1.460", "F -3.158 -0.186 -2.507", "F -2.185 -1.507 -0.252", "O 0.626 -0.606 1.902", "Si 0.504 -2.245 1.724", "F -1.345 -1.677 -2.438", "F -2.589 0.789 -0.453", "O -1.309 1.369 1.937", "O 2.381 0.786 0.477", "O 0.242 2.506 -0.017", "O 2.012 -0.669 -1.845", "H 2.426 -0.314 -2.646", "H 0.576 -2.643 0.297", "H -0.793 -2.649 2.309", "H 1.601 -2.936 2.453", "H -1.918 1.116 1.216", "H -0.682 0.612 1.997", "H 1.080 -0.338 -1.868", "H 1.770 1.532 0.288", "H -0.357 1.208 -1.103", "H 1.335 -0.112 1.391", "H 0.122 3.452 -0.190", "H -0.315 2.291 0.773", "H 2.392 0.274 -0.367"], "intermediate 4": ["O -0.129 1.179 0.340", "Si 1.460 0.319 -0.229", "F 2.903 -0.435 -0.674", "F 0.965 -1.077 0.645", "O 0.583 -0.259 -1.614", "Si 0.381 0.426 -3.089", "F 2.150 0.940 1.187", "F 1.882 1.747 -1.056", "O -1.260 -2.209 -1.218", "O -0.393 1.470 2.971", "O -2.460 0.082 -0.299", "O 0.398 -1.128 3.283", "H 1.213 -1.248 3.793", "H -0.332 1.728 -3.021", "H -0.451 -0.509 -3.889", "H 1.667 0.627 -3.806", "H -0.478 -1.608 -1.319", "H -1.033 -2.796 -0.481", "H -0.997 0.769 0.046", "H -1.325 1.564 3.219", "H -0.212 1.334 1.328", "H -0.144 0.547 3.228", "H -2.177 -0.805 -0.635", "H -2.887 0.515 -1.054", "H 0.676 -1.172 2.341"], "saddle 5": ["O 2.095 1.341 -0.193", "Si 1.239 0.507 -1.510", "F 2.683 -0.288 -1.961", "F 0.378 -0.268 -2.780", "O 0.787 -0.853 -0.439", "Si 0.273 -2.337 -0.912", "F -0.190 1.354 -1.033", "F 1.602 1.786 -2.591", "O 1.071 1.895 1.993", "O -2.563 -0.343 1.895", "O -2.635 0.302 -0.747", "O 0.102 -0.310 2.043", "H 0.529 0.859 2.111", "H -1.112 -2.334 -1.453", "H 0.265 -3.196 0.304", "H 1.167 -2.974 -1.912", "H 1.523 1.737 1.039", "H 0.401 2.590 1.885", "H -1.727 0.654 -0.897", "H -2.664 -0.096 0.938", "H 2.984 0.987 -0.055", "H -0.899 -0.304 2.049", "H -3.004 0.364 2.389", "H -2.670 -0.518 -1.262", "H 0.365 -0.554 1.099"]}, "run_times": ["search by a learned potential (OrbMol-v2) plus a model of solvation (25 atoms): 850 s on 32 vCPUs (AMD EPYC).", "convergence of saddles, with the descents to their ends, by B3LYP-D4 in C-PCM water, in PySCF, 12 runs (25 atoms): 396 to 2,113 s each on 8 vCPUs (AMD EPYC, Intel Xeon).", "relaxation of the lowest candidates by B3LYP-D4 in C-PCM water, in PySCF, 7 runs (25 atoms): 50 to 489 s each on 8 vCPUs (AMD EPYC, Intel Xeon).", "vibrations by B3LYP-D4 in C-PCM water, in PySCF, 11 runs (25 atoms): 660 to 1,110 s each on 16 vCPUs (AMD EPYC, Intel Xeon).", "def2-TZVPD single points in PySCF, in four functionals in SMD water, and in ωB97M-V also in C-PCM and a vacuum, 21 runs (2 to 25 atoms): 11 to 1,336 s each on 4 vCPUs (AMD EPYC, Intel Xeon).", "search by a learned potential (OrbMol-v2) plus a model of solvation, 4 runs (2 to 10 atoms): 11 to 237 s each on 4 vCPUs (AMD EPYC, Intel Xeon).", "relaxation of the lowest candidates by B3LYP-D4 in C-PCM water, in PySCF, 6 runs (2 to 15 atoms): 12 to 294 s each on 4 vCPUs (AMD EPYC, Intel Xeon).", "vibrations by B3LYP-D4 in C-PCM water, in PySCF, 6 runs (2 to 15 atoms): 7 to 337 s each on 4 vCPUs (AMD EPYC, Intel Xeon).", "search by a learned potential (OrbMol-v2) plus a model of solvation, 2 runs (15 atoms): 176 to 422 s each on 16 vCPUs (AMD EPYC)."]}